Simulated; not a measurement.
{"formula": "NaNbO3", "space_group": "Pbcm", "property": "the band gap in LAK, TASK, mTASK or HLE17, semilocal stand-ins for a hybrid", "method": {"name": "a meta-GGA made for gaps, starting from the crystal as relaxed in r²SCAN", "program": "VASP 6.6.1", "settings": {"functional": "TASK"}, "run_in": "TASK", "in_general": "Each meta-GGA is self-consistent on the ground state's structure and magnetic order, without spin–orbit coupling. Against measured gaps, our mean signed errors for s–p semiconductors and for insulators over 4.5 eV were: TASK +0.1 and −0.5 eV, mTASK +0.4 and +0.5, LAK −0.2 and −2.4, HLE17 −0.3 and −1.7, and r²SCAN −0.6 and −2.5. All were low for oxides with empty d shells, and TASK averaged −0.7 in oxides and fluorides. VASP gives the levels, and our own scripts find the band edges. Any check in GPAW calls Libxc through a wrapper of our own for LAK and HLE17, and makes some of its PAW files afresh."}, "values": {"band_gap_in_TASK_in_eV": 3.36, "excess_of_the_least_direct_gap_over_the_band_gap_in_TASK_in_eV": 0.02}, "structure": {"cell": {"a": 5.503, "b": 5.579, "c": 15.452}, "sites": [["Na", "4c", 0.2582, 0.25, 0], ["Na", "4d", 0.2598, 0.2034, 0.25], ["Nb", "8e", 0.2438, 0.724, 0.1252], ["O", "4c", 0.6827, 0.25, 0], ["O", "4d", 0.1812, 0.7752, 0.25], ["O", "8e", 0.0411, 0.0449, 0.1079], ["O", "8e", 0.4579, 0.0337, 0.6428]], "relaxed_in": "r²SCAN", "starting_structure": "a measured one from the Crystallography Open Database"}, "notes_on_the_results": {"notes": ["Band gap in TASK, by VASP, on the structure that r²SCAN gave: 3.36 eV, indirect, from the zone-boundary point k = (0.5, 0.5, 0) to Γ. The least direct gap is 3.37 eV, at Γ. Here k is in the reciprocal axes of the conventional cell.", "Band gap in r²SCAN itself, by our DFT code in the ground state: 2.91 eV, direct, at Γ."]}, "run_times": {"this_calculation": ["VASP, TASK ground state and band-edge search (40 atoms, 18 k-points): 29 min on 16 vCPUs (AMD EPYC)."]}}